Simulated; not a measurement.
{"formula": "C14H14CoN2O8", "space_group": "P-1", "property": "magnetic ground state among collinear orders", "method": {"name": "r²SCAN+rVV10", "program": "dft", "known_error": "On insulators without a U in our tests, it told rightly whether a magnet has a net moment or is an antiferromagnet in 124 of 135, missed measured ordered moments by 0.4 μB on average, and gave an order to 9 of 22 that really have none. Its competing phases and elements may have used any of our builds. Put on one zero, their energies agreed within 0.13 meV per atom in nine of ten, but about one magnetic run in fifty ended in another state."}, "notes": ["The moments are spins alone, and a site's is that within a sphere whose radius is about 0.4 of its atom's shortest bond.", "Without a U, the gap in r²SCAN+rVV10 of a compound with moments on an open d shell can be several times too narrow."], "caution": "Some of these results are doubtful; see the notes after them.", "values": {"magnetic_order": "antiferromagnetic", "kind_of_order_is_decided_in_this_method": true, "net_moment_μB_per_formula_unit": 0.0, "site_moments_μB": {"Co": [2.56, -2.56]}, "list_of_orders": [{"order": "the ground state's order (spins opposed in all of the Co–Co pairs at 5.24 Å, none at 6.96 Å and all at 9.71 Å)", "energy_meV_per_magnetic_atom": -3.6}, {"order": "spins opposed in all of the Co–Co pairs at 5.24 Å, all at 6.96 Å and none at 9.71 Å", "energy_meV_per_magnetic_atom": -3.5}, {"order": "spins opposed in none of the Co–Co pairs at 5.24 Å, all at 6.96 Å and none at 9.71 Å", "energy_meV_per_magnetic_atom": -3.2}, {"order": "spins opposed in none of the Co–Co pairs at 5.24 Å, none at 6.96 Å and all at 9.71 Å", "energy_meV_per_magnetic_atom": -3.2}, {"order": "parallel spins", "energy_meV_per_magnetic_atom": 0}]}, "structure": {"cell": {"a": 5.237, "b": 6.962, "c": 9.707, "alpha": 88.4, "beta": 83.15, "gamma": 75.44}, "sites": [["N", "2i", 0.1347, 0.3206, 0.8308], ["H", "2i", 0.2468, 0.5357, 0.0933], ["H", "2i", 0.2788, 0.0094, 0.4349], ["H", "2i", 0.3565, 0.3908, 0.3224], ["H", "2i", 0.3803, 0.8152, 0.8454], ["H", "2i", 0.446, 0.3125, 0.5113], ["H", "2i", 0.5177, 0.1861, 0.7498], ["H", "2i", 0.4761, 0.197, 0.0152], ["Co", "1a", 0, 0, 0], ["C", "2i", 0.0316, 0.4681, 0.5699], ["C", "2i", 0.0552, 0.9374, 0.691], ["C", "2i", 0.0677, 0.0183, 0.4405], ["C", "2i", 0.1058, 0.5592, 0.1856], ["C", "2i", 0.1599, 0.4845, 0.3143], ["C", "2i", 0.2843, 0.3548, 0.5942], ["C", "2i", 0.3318, 0.2823, 0.7244], ["O", "2i", 0.1033, 0.0117, 0.1988], ["O", "2i", 0.1749, 0.2317, 0.9515], ["O", "2i", 0.3009, 0.8609, 0.6857], ["O", "2i", 0.3609, 0.7941, 0.9475]], "relaxed_in": "r²SCAN+rVV10", "starting_structure": "a measured one from the Crystallography Open Database"}, "ground_state": {"method": "r²SCAN+rVV10", "program": "dft", "energy_above_hull_meV_per_atom": 268}, "notes_on_the_results": {"notes": ["By their coarse meshes of k-points, the list's energies can be several meV off.", "Its volume ends 6% smaller than in the measured structure from which it began. The calculation leaves out thermal and zero-point expansion.", "Spins are opposed in all of the Co–Co pairs at 5.24 Å and in none at 6.96 Å. The spins form alternating (101) layers, 4.7 Å apart.", "This is the lowest state found from nine collinear starts. The list's distances and energies, per Co, are from rougher runs with fewer k-points, on the structure relaxed from parallel spins. With the two compared states relaxed and with the full k-points, this state lies 3.6 meV per Co below parallel spins. The list leaves out further states, from −0.6 up.", "Other spin states of Co were relaxed from the one that is given, of a net 3 μB per Co, with any net moment held. They kept its symmetry, so another distortion could lower them. The state of 1 μB lies 431 meV per Co higher."]}}